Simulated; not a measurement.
{"formula": "VF3·2H2O", "space_group": "P2_1/c", "property": "electric field gradients and quadrupole couplings", "method": {"name": "r²SCAN+U+rVV10 (U = 1 eV on V)", "program": "dft", "known_error": "In our tests on 74 crystals, none a known magnet or with a U, 83 quadrupole couplings lay typically 10% from the measured ones, but small ones can be far off, and in four salts with nearly degenerate d orbitals Fe's Mössbauer splittings were mostly 1.6 to 3 times too large."}, "notes": ["The gradients are for atoms at rest. Vzz is the tensor's principal value of largest size. A coupling is the size of eQVzz/h, for the isotope's tabulated quadrupole moment Q (Stone, IAEA, INDC(NDS)-0833, 2021). A site's number counts its element's sites in the structure's order.", "The gradients are those of the magnetic state, whose order, uneven filling of the orbitals or slight distortion can give a site a gradient or an asymmetry that the structure's symmetry forbids. Where it makes a site's atoms differ, the largest is given. An NQR line leaves out the hyperfine field of that order, which would split it.", "Our tests had no ²H. Where water or a CH₃, NH₃ or NH₄ group turns, a measured coupling is an average, and can be far smaller.", "The remaining notes are on the crystal's structure and ground state.", "In our tests on five chlorides and bromides, the gap in r²SCAN with a U was up to 1.5 eV too narrow. We have tested no fluoride, whose gap may be several eV too narrow.", "r²SCAN+U+rVV10 can choose the wrong magnetic order, or give one to a crystal that really has none."], "caution": "The crystal's structure or ground state is in some doubt; see the notes after the results.", "values": {"sites": {"V1": {"Vzz_1e21_V_per_m2": -10.5, "asymmetry": 0.5, "Vzz_axis": "towards a neighbouring O", "isotope": "51V", "quadrupole_coupling_size_MHz": 13.2, "highest_NQR_line_MHz": 2.76}, "V2": {"Vzz_1e21_V_per_m2": -9.25, "asymmetry": 0.74, "Vzz_axis": "at 72° to its shortest bond (to F)", "isotope": "51V", "quadrupole_coupling_size_MHz": 11.6, "highest_NQR_line_MHz": 2.35}, "O1": {"Vzz_1e21_V_per_m2": -13.3, "asymmetry": 0.64, "isotope": "17O", "quadrupole_coupling_size_MHz": 8.23, "highest_NQR_line_MHz": 2.31}, "O2": {"Vzz_1e21_V_per_m2": -13.2, "asymmetry": 0.66, "isotope": "17O", "quadrupole_coupling_size_MHz": 8.2, "highest_NQR_line_MHz": 2.29}, "H1": {"Vzz_1e21_V_per_m2": 3.27, "asymmetry": 0.13, "isotope": "2H", "quadrupole_coupling_size_MHz": 0.226, "highest_NQR_line_MHz": 0.177}, "H2": {"Vzz_1e21_V_per_m2": 3.31, "asymmetry": 0.15, "isotope": "2H", "quadrupole_coupling_size_MHz": 0.229, "highest_NQR_line_MHz": 0.18}, "H3": {"Vzz_1e21_V_per_m2": 3.24, "asymmetry": 0.13, "isotope": "2H", "quadrupole_coupling_size_MHz": 0.224, "highest_NQR_line_MHz": 0.175}, "H4": {"Vzz_1e21_V_per_m2": 3.32, "asymmetry": 0.13, "isotope": "2H", "quadrupole_coupling_size_MHz": 0.229, "highest_NQR_line_MHz": 0.18}, "F1": {"Vzz_1e21_V_per_m2": 5.26, "asymmetry": 0.41}, "F2": {"Vzz_1e21_V_per_m2": 9.81, "asymmetry": 0.31}, "F3": {"Vzz_1e21_V_per_m2": 5.52, "asymmetry": 0.36}}}, "structure": {"cell": {"a": 5.398, "b": 9.81, "c": 7.161, "beta": 107.98}, "sites": [["V", "2a", 0, 0, 0], ["V", "2d", 0.5, 0, 0.5], ["O", "4e", 0.1265, 0.1634, 0.875], ["O", "4e", 0.2464, 0.6293, 0.0699], ["H", "4e", 0.2238, 0.148, 0.7812], ["H", "4e", 0.2265, 0.2318, 0.9684], ["H", "4e", 0.2464, 0.7241, 0.0246], ["H", "4e", 0.2485, 0.6326, 0.2075], ["F", "4e", 0.244, 0.6183, 0.4401], ["F", "4e", 0.2445, 0.0478, 0.2512], ["F", "4e", 0.3854, 0.1483, 0.6231]], "relaxed_in": "r²SCAN+U+rVV10 (U = 1 eV on V)", "starting_structure": "a measured one from the Crystallography Open Database"}, "ground_state": {"method": "r²SCAN+U+rVV10", "program": "dft", "energy_above_hull_meV_per_atom": 0, "magnetic_order": "antiferromagnetic"}, "notes_on_the_results": {"notes": ["By Löwdin's projections, V1's d orbitals hold 3.10 electrons, and dxy + dx²−y² − (dxz + dyz)/2 − dz² is −0.78, with z along the axis of Vzz; V2's d orbitals hold 3.09 electrons, and dxy + dx²−y² − (dxz + dyz)/2 − dz² is −0.61, with z along the axis of Vzz. These counts move charge from anions to cations, so they compare only between sites with like neighbours, and to about 0.03 electron. A positive imbalance makes Vzz more positive, but uneven p orbitals, which aren't counted, often outweigh it.", "The remaining notes are on the crystal's structure and ground state.", "Its volume ends 5% smaller than in the measured structure from which it began. The calculation leaves out thermal and zero-point expansion.", "The electrons with a U may settle in several states, and this is the lowest that a search found in this cell."]}, "run_times": {"this_property": ["r²SCAN+U+rVV10 single point with electric field gradients (40 atoms, 108 k-points, spin-polarised): 97 s on 16 vCPUs (AMD EPYC).", "r²SCAN+U+rVV10 single point (40 atoms, 108 k-points, spin-polarised): 1.8 min on 16 vCPUs (AMD EPYC).", "Together these used 54 vCPU-minutes."]}}